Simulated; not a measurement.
{"material": "amorphous SiO₂ on GaP", "family": "amorphous insulators on silicon, germanium and other cubic channels", "design": {"channel": "GaP", "host": "Si", "guest": null, "share": 0.1, "nitrogen": 0}, "what": "one periodic stack of amorphous SiO₂ and GaP(001), with two interfaces", "formula": "Ga48O102P40Si45", "method": "A stack is periodic, with two abrupt interfaces on GaP(001), and has no native oxide, interlayer, hydrogen or fixed charge. Both of the channel's faces end in Ga. The insulator has just enough extra anions to take the electrons of the faces' cut bonds. The insulator was melted and quenched between the faces by the learned potential PET-MAD, with every mass set to 25 u, under restraints that keep the channel whole, its back bonds free of anions, the anions apart and the film unpolarised. Then r²SCAN relaxed it for up to about eight steps at one k-point, with the channel's inner planes held, and lined up the two sides by the potentials at their atoms. The insulator's edges are medians over 6 cells of the glass alone, which PET-MAD quenched and r²SCAN relaxed. They are from PBE0 with 1/ε∞ of exact exchange, in one snapshot of PET-MAD's zero-point and 300 K vibrations. The channel's edges are HSE06's at r²SCAN's lattice, with the valence edge raised as spin–orbit coupling raises r²SCAN's. The code is our DFT code, but for the channel's lattice and spin–orbit shift and the glass's ε∞, which are VASP's.", "check_against_measurements": {"summary": "This method failed its check, against internal photoemission from one group on 12 channels and photoemission from seven groups on silicon. Between channels, a change in the insulator's conduction edge over the channel's valence edge was 0.68 eV off (root mean square), where 0.5 was allowed and predicting no change gives 0.70. A change of insulator was 0.69 eV off for electrons, against 0.64, and 0.87 for holes, against 0.92. Without silica, both were about twice as far off as predicting no change. Against internal photoemission, the conduction edges of insulators other than silica lay 0.5 eV too low on silicon, on average, and 0.5 eV too high on germanium. Barriers for holes were 0.7 eV too high on average, and Al₂O₃'s and HfO₂'s on silicon 0.9 to 2.3 eV too high. Nine of the alloy channels weren't compared, SiGe among them. The channel's gap, which the barrier for electrons subtracts, is unchecked, as are the density, the permittivity and the bonds.", "properties": {}}, "caveats": ["The potential feels no long-range field, and it sets where the ions near the interface end up, and so the interface's dipole. Melting eight pairs again in r²SCAN moved their mean barriers by up to 0.7 eV, and the standard errors leave that out.", "A stack has a gap if r²SCAN gives it over 0.3 eV at its one k-point. The others are averaged in, and the mean is unsound if they are the majority.", "By our own rule, a cell is partly crystallised if its cations' strongest Bragg peak is over half a perfect crystal's. Glassy ones have 0.15 to 0.4 of it, and some lie between.", "The hybrid's gaps of these glasses can miss those of real films by about 2 eV either way. Silica's is 9.9 eV against a measured 8.9 (Afanas'ev and Stesmans, 2000)."], "this_stack": {"electron_barrier_ev": 4.335, "hole_barrier_ev": 3.258, "r2scan_gap_at_one_k_point_ev": 1.497}, "mean_of_all_stacks": {"electron_barrier_ev": 3.518, "hole_barrier_ev": 4.075, "percent_with_a_gap": 100.0}, "partly_crystallised": false, "strongest_bragg_peak_of_the_cations": 0.151, "mean_atom_of_the_channel_faces": {"bonds_to_insulator_anions": 1.875, "bonds_to_insulator_cations": 0.062, "bonds_along_the_face": 0.0, "share_with_under_four_bonds": 0.25}, "largest_force_left_ev_angstrom": 0.125, "quench_ps": 13.8, "structure_from_learned_potential": {"lattice_angstrom": [[10.9, 0.0, 0.0], [0.0, 10.9, 0.0], [0.0, 0.0, 33.29]], "sites_fractional": [["Ga", 0.9755, 0.9855, 0.4088], ["Ga", 0.2956, 0.2674, 0.4184], ["Ga", 0.0349, 0.5198, 0.4101], ["Ga", 0.2715, 0.743, 0.4074], ["Ga", 0.4961, 0.9559, 0.4134], ["Ga", 0.7325, 0.2533, 0.4015], ["Ga", 0.4974, 0.4866, 0.4079], ["Ga", 0.7121, 0.695, 0.4115], ["P", 0.14, 0.3689, 0.3732], ["P", 0.3829, 0.1143, 0.3749], ["P", 0.1271, 0.8767, 0.3731], ["P", 0.3785, 0.6195, 0.3648], ["P", 0.6206, 0.3778, 0.3615], ["P", 0.873, 0.1275, 0.3692], ["P", 0.6265, 0.8555, 0.3689], ["P", 0.8805, 0.6212, 0.3711], ["Ga", 0.0063, 0.2571, 0.3291], ["Ga", 0.2521, 0.0043, 0.33], ["Ga", 0.9985, 0.7495, 0.329], ["Ga", 0.247, 0.4968, 0.3276], ["Ga", 0.4953, 0.2405, 0.3274], ["Ga", 0.743, 0.9933, 0.3282], ["Ga", 0.4989, 0.7483, 0.3259], ["Ga", 0.757, 0.5033, 0.3265], ["P", 0.125, 0.125, 0.2865], ["P", 0.375, 0.375, 0.2865], ["P", 0.125, 0.625, 0.2865], ["P", 0.375, 0.875, 0.2865], ["P", 0.625, 0.125, 0.2865], ["P", 0.875, 0.375, 0.2865], ["P", 0.625, 0.625, 0.2865], ["P", 0.875, 0.875, 0.2865], ["Ga", 0.0, 0.0, 0.2456], ["Ga", 0.25, 0.25, 0.2456], ["Ga", 0.0, 0.5, 0.2456], ["Ga", 0.25, 0.75, 0.2456], ["Ga", 0.5, 0.0, 0.2456], ["Ga", 0.75, 0.25, 0.2456], ["Ga", 0.5, 0.5, 0.2456], ["Ga", 0.75, 0.75, 0.2456], ["P", 0.125, 0.375, 0.2046], ["P", 0.375, 0.125, 0.2046], ["P", 0.125, 0.875, 0.2046], ["P", 0.375, 0.625, 0.2046], ["P", 0.625, 0.375, 0.2046], ["P", 0.875, 0.125, 0.2046], ["P", 0.625, 0.875, 0.2046], ["P", 0.875, 0.625, 0.2046], ["Ga", 0.0, 0.25, 0.1637], ["Ga", 0.25, 0.0, 0.1637], ["Ga", 0.0, 0.75, 0.1637], ["Ga", 0.25, 0.5, 0.1637], ["Ga", 0.5, 0.25, 0.1637], ["Ga", 0.75, 0.0, 0.1637], ["Ga", 0.5, 0.75, 0.1637], ["Ga", 0.75, 0.5, 0.1637], ["P", 0.125, 0.125, 0.1228], ["P", 0.375, 0.375, 0.1228], ["P", 0.125, 0.625, 0.1228], ["P", 0.375, 0.875, 0.1228], ["P", 0.625, 0.125, 0.1228], ["P", 0.875, 0.375, 0.1228], ["P", 0.625, 0.625, 0.1228], ["P", 0.875, 0.875, 0.1228], ["Ga", 0.9972, 0.0028, 0.082], ["Ga", 0.2605, 0.2392, 0.0844], ["Ga", 0.9955, 0.5069, 0.0829], ["Ga", 0.2423, 0.7585, 0.0819], ["Ga", 0.4982, 0.0023, 0.0816], ["Ga", 0.7464, 0.2542, 0.0819], ["Ga", 0.5088, 0.4974, 0.0817], ["Ga", 0.7526, 0.7461, 0.0827], ["P", 0.1343, 0.374, 0.0501], ["P", 0.3649, 0.1129, 0.0397], ["P", 0.1162, 0.8806, 0.0402], ["P", 0.3833, 0.6331, 0.0418], ["P", 0.634, 0.3814, 0.0377], ["P", 0.8819, 0.1414, 0.0417], ["P", 0.6419, 0.8813, 0.0413], ["P", 0.876, 0.6328, 0.0395], ["Ga", 0.0216, 0.2654, 0.0032], ["Ga", 0.1956, 0.0253, 0.992], ["Ga", 0.9891, 0.7721, 0.9948], ["Ga", 0.2479, 0.503, 0.0124], ["Ga", 0.505, 0.237, 0.0072], ["Ga", 0.7679, 0.0129, 0.001], ["Ga", 0.4897, 0.7834, 0.0075], ["Ga", 0.7947, 0.4861, 0.9953], ["O", 0.9077, 0.7402, 0.6279], ["O", 0.5687, 0.2278, 0.8451], ["O", 0.3722, 0.8643, 0.8928], ["O", 0.4527, 0.8687, 0.9648], ["O", 0.1902, 0.5071, 0.9636], ["Si", 0.9787, 0.391, 0.8693], ["O", 0.0903, 0.5914, 0.5125], ["O", 0.3758, 0.2535, 0.7307], ["O", 0.1959, 0.6714, 0.731], ["O", 0.7922, 0.2392, 0.5127], ["O", 0.5546, 0.1699, 0.509], ["Si", 0.0145, 0.4652, 0.5011], ["O", 0.9523, 0.5417, 0.6803], ["Si", 0.9288, 0.9309, 0.7062], ["O", 0.2767, 0.372, 0.6743], ["O", 0.3905, 0.5185, 0.7203], ["Si", 0.9297, 0.4163, 0.6524], ["O", 0.6003, 0.5917, 0.4308], ["O", 0.2792, 0.7559, 0.589], ["Si", 0.4602, 0.8626, 0.7708], ["O", 0.7504, 0.1056, 0.8068], ["O", 0.7991, 0.9333, 0.5969], ["O", 0.8536, 0.828, 0.5242], ["Si", 0.6655, 0.4202, 0.6806], ["Si", 0.6767, 0.7251, 0.8017], ["O", 0.0399, 0.252, 0.8704], ["O", 0.9611, 0.4776, 0.4561], ["O", 0.4299, 0.953, 0.5095], ["O", 0.7355, 0.5147, 0.9462], ["O", 0.0001, 0.652, 0.9574], ["O", 0.6992, 0.4238, 0.7275], ["O", 0.9085, 0.9155, 0.9718], ["O", 0.6696, 0.7617, 0.6277], ["Si", 0.5071, 0.5415, 0.8494], ["O", 0.0341, 0.6611, 0.7865], ["Si", 0.8506, 0.3148, 0.5505], ["O", 0.0233, 0.0172, 0.6812], ["Si", 0.9849, 0.6207, 0.6391], ["O", 0.9146, 0.0423, 0.5396], ["O", 0.7957, 0.6601, 0.7839], ["O", 0.9555, 0.0471, 0.895], ["Si", 0.614, 0.6286, 0.6178], ["Si", 0.2371, 0.7583, 0.6359], ["O", 0.666, 0.2817, 0.4482], ["O", 0.4271, 0.276, 0.9601], ["O", 0.1033, 0.152, 0.9756], ["O", 0.7222, 0.8053, 0.8408], ["O", 0.4872, 0.3768, 0.5843], ["Si", 0.3434, 0.3827, 0.5691], ["Si", 0.4303, 0.157, 0.7634], ["O", 0.141, 0.8687, 0.7801], ["Si", 0.1216, 0.6968, 0.4805], ["O", 0.4093, 0.7633, 0.7391], ["O", 0.3934, 0.3894, 0.4346], ["Si", 0.7963, 0.8353, 0.6331], ["Si", 0.6555, 0.1486, 0.938], ["O", 0.7607, 0.0399, 0.9376], ["O", 0.896, 0.9667, 0.4547], ["O", 0.8539, 0.8253, 0.9034], ["Si", 0.6555, 0.2726, 0.4958], ["O", 0.2357, 0.1884, 0.4626], ["O", 0.8594, 0.2391, 0.7499], ["O", 0.1246, 0.663, 0.6386], ["O", 0.8335, 0.3889, 0.882], ["O", 0.573, 0.1953, 0.7664], ["Si", 0.1897, 0.2938, 0.645], ["O", 0.3234, 0.0634, 0.9388], ["O", 0.977, 0.1174, 0.8104], ["Si", 0.3687, 0.8252, 0.4941], ["O", 0.601, 0.4849, 0.8835], ["Si", 0.4073, 0.179, 0.924], ["Si", 0.8008, 0.3756, 0.7594], ["Si", 0.7148, 0.4238, 0.9081], ["Si", 0.2057, 0.2415, 0.5066], ["Si", 0.8811, 0.955, 0.9233], ["O", 0.757, 0.7665, 0.4572], ["O", 0.7247, 0.35, 0.8014], ["O", 0.9486, 0.5003, 0.6112], ["Si", 0.3458, 0.7743, 0.8548], ["O", 0.9028, 0.4757, 0.7646], ["O", 0.536, 0.1058, 0.9145], ["O", 0.957, 0.4142, 0.9782], ["O", 0.0463, 0.4652, 0.9053], ["O", 0.6657, 0.5523, 0.5794], ["O", 0.2204, 0.7989, 0.4955], ["Si", 0.0289, 0.1103, 0.8559], ["O", 0.1703, 0.6344, 0.4374], ["O", 0.6693, 0.977, 0.5315], ["O", 0.9677, 0.8611, 0.8364], ["O", 0.9968, 0.4559, 0.8275], ["O", 0.0445, 0.321, 0.6545], ["O", 0.8129, 0.8999, 0.6767], ["O", 0.4272, 0.0064, 0.7582], ["Si", 0.3973, 0.3759, 0.7022], ["Si", 0.1135, 0.8793, 0.8281], ["Si", 0.62, 0.417, 0.5654], ["O", 0.8825, 0.001, 0.7463], ["O", 0.5924, 0.0024, 0.4544], ["O", 0.638, 0.5502, 0.6585], ["Si", 0.3756, 0.6626, 0.5677], ["O", 0.4292, 0.4225, 0.8336], ["O", 0.9037, 0.4421, 0.5322], ["Si", 0.3384, 0.9111, 0.9364], ["O", 0.403, 0.8377, 0.8154], ["O", 0.0612, 0.0382, 0.602], ["O", 0.8927, 0.6358, 0.8506], ["O", 0.4049, 0.6408, 0.8658], ["O", 0.5806, 0.6161, 0.8155], ["Si", 0.0904, 0.7497, 0.7535], ["O", 1.0, 0.7634, 0.4657], ["O", 0.6128, 0.401, 0.5168], ["O", 0.2403, 0.3336, 0.6008], ["O", 0.4759, 0.6517, 0.603], ["O", 0.2039, 0.8989, 0.6474], ["O", 0.3248, 0.2962, 0.5301], ["O", 0.6874, 0.2875, 0.9286], ["O", 0.5298, 0.354, 0.6799], ["O", 0.2077, 0.1469, 0.6523], ["O", 0.1975, 0.7757, 0.8506], ["Si", 0.3345, 0.6591, 0.7145], ["O", 0.3361, 0.7038, 0.6678], ["Si", 0.8604, 0.7774, 0.8565], ["O", 0.3637, 0.1968, 0.8058], ["Si", 0.87, 0.1146, 0.7769], ["O", 0.4219, 0.7204, 0.5246], ["Si", 0.8053, 0.9467, 0.5487], ["O", 0.3195, 0.5273, 0.5594], ["O", 0.9977, 0.8056, 0.7198], ["O", 0.6334, 0.1329, 0.9871], ["O", 0.3589, 0.2446, 0.8839], ["O", 0.2101, 0.8828, 0.959], ["Si", 0.4265, 0.2755, 0.8415], ["Si", 0.562, 0.0234, 0.5012], ["O", 0.9597, 0.2446, 0.574], ["Si", 0.0229, 0.1138, 0.5623], ["Si", 0.9224, 0.5749, 0.8027], ["Si", 0.0473, 0.5142, 0.9499], ["O", 0.3881, 0.8281, 0.4433], ["O", 0.1438, 0.0143, 0.8491], ["O", 0.7926, 0.361, 0.6607], ["O", 0.7333, 0.3306, 0.5804], ["Si", 0.6558, 0.2193, 0.8058], ["O", 0.1413, 0.1344, 0.5339], ["O", 0.605, 0.8274, 0.7743], ["Si", 0.1247, 0.0247, 0.6457], ["Si", 0.8723, 0.8318, 0.4758], ["O", 0.1088, 0.353, 0.5035]]}, "structure_after_r2scan": {"lattice_angstrom": [[10.9, 0.0, 0.0], [0.0, 10.9, 0.0], [0.0, 0.0, 33.29]], "sites_fractional": [["Ga", 0.9845, 0.9913, 0.4098], ["Ga", 0.2879, 0.2676, 0.4165], ["Ga", 0.0283, 0.5191, 0.4076], ["Ga", 0.2656, 0.7396, 0.4059], ["Ga", 0.4882, 0.9512, 0.4131], ["Ga", 0.73, 0.251, 0.4022], ["Ga", 0.4975, 0.4851, 0.4082], ["Ga", 0.709, 0.698, 0.4106], ["P", 0.1363, 0.3692, 0.3718], ["P", 0.3813, 0.1137, 0.3745], ["P", 0.1273, 0.8772, 0.3722], ["P", 0.3789, 0.6177, 0.3646], ["P", 0.6224, 0.378, 0.3616], ["P", 0.8731, 0.127, 0.37], ["P", 0.6218, 0.8559, 0.3682], ["P", 0.8776, 0.6243, 0.37], ["Ga", 0.0042, 0.2554, 0.3288], ["Ga", 0.2523, 0.0041, 0.3296], ["Ga", 0.9982, 0.7505, 0.3286], ["Ga", 0.2467, 0.4962, 0.3273], ["Ga", 0.4956, 0.2404, 0.3278], ["Ga", 0.7427, 0.9932, 0.3287], ["Ga", 0.497, 0.7471, 0.3254], ["Ga", 0.7566, 0.5037, 0.3263], ["P", 0.125, 0.125, 0.2865], ["P", 0.375, 0.375, 0.2865], ["P", 0.125, 0.625, 0.2865], ["P", 0.375, 0.875, 0.2865], ["P", 0.625, 0.125, 0.2865], ["P", 0.875, 0.375, 0.2865], ["P", 0.625, 0.625, 0.2865], ["P", 0.875, 0.875, 0.2865], ["Ga", 0.0, 0.0, 0.2456], ["Ga", 0.25, 0.25, 0.2456], ["Ga", 0.0, 0.5, 0.2456], ["Ga", 0.25, 0.75, 0.2456], ["Ga", 0.5, 0.0, 0.2456], ["Ga", 0.75, 0.25, 0.2456], ["Ga", 0.5, 0.5, 0.2456], ["Ga", 0.75, 0.75, 0.2456], ["P", 0.125, 0.375, 0.2046], ["P", 0.375, 0.125, 0.2046], ["P", 0.125, 0.875, 0.2046], ["P", 0.375, 0.625, 0.2046], ["P", 0.625, 0.375, 0.2046], ["P", 0.875, 0.125, 0.2046], ["P", 0.625, 0.875, 0.2046], ["P", 0.875, 0.625, 0.2046], ["Ga", 0.0, 0.25, 0.1637], ["Ga", 0.25, 0.0, 0.1637], ["Ga", 0.0, 0.75, 0.1637], ["Ga", 0.25, 0.5, 0.1637], ["Ga", 0.5, 0.25, 0.1637], ["Ga", 0.75, 0.0, 0.1637], ["Ga", 0.5, 0.75, 0.1637], ["Ga", 0.75, 0.5, 0.1637], ["P", 0.125, 0.125, 0.1228], ["P", 0.375, 0.375, 0.1228], ["P", 0.125, 0.625, 0.1228], ["P", 0.375, 0.875, 0.1228], ["P", 0.625, 0.125, 0.1228], ["P", 0.875, 0.375, 0.1228], ["P", 0.625, 0.625, 0.1228], ["P", 0.875, 0.875, 0.1228], ["Ga", 0.9967, 0.0026, 0.0815], ["Ga", 0.259, 0.2401, 0.0839], ["Ga", 0.9952, 0.5073, 0.0823], ["Ga", 0.242, 0.7579, 0.0812], ["Ga", 0.4976, 0.0022, 0.0811], ["Ga", 0.7456, 0.2545, 0.0813], ["Ga", 0.5072, 0.4988, 0.0809], ["Ga", 0.752, 0.7466, 0.0822], ["P", 0.1327, 0.3742, 0.0489], ["P", 0.3618, 0.1112, 0.0389], ["P", 0.114, 0.8789, 0.0392], ["P", 0.3805, 0.633, 0.0398], ["P", 0.6318, 0.3812, 0.0367], ["P", 0.8799, 0.1403, 0.0407], ["P", 0.6397, 0.8811, 0.0404], ["P", 0.8742, 0.632, 0.0384], ["Ga", 0.0189, 0.2644, 0.0022], ["Ga", 0.1928, 0.0238, 0.9908], ["Ga", 0.9859, 0.7712, 0.9929], ["Ga", 0.2467, 0.5006, 0.0094], ["Ga", 0.5014, 0.2367, 0.006], ["Ga", 0.7635, 0.0135, 0.9997], ["Ga", 0.487, 0.7851, 0.0053], ["Ga", 0.7907, 0.4856, 0.9937], ["O", 0.8824, 0.7204, 0.628], ["O", 0.5574, 0.2255, 0.8429], ["O", 0.3672, 0.8613, 0.8917], ["O", 0.4509, 0.876, 0.9637], ["O", 0.1847, 0.5023, 0.9612], ["Si", 0.9682, 0.39, 0.8671], ["O", 0.0762, 0.5857, 0.5082], ["O", 0.3591, 0.2507, 0.7292], ["O", 0.1824, 0.6701, 0.7293], ["O", 0.7785, 0.2416, 0.5073], ["O", 0.5439, 0.1579, 0.5109], ["Si", 0.9958, 0.4624, 0.4971], ["O", 0.9353, 0.5223, 0.6788], ["Si", 0.9103, 0.9248, 0.7042], ["O", 0.2642, 0.3637, 0.6708], ["O", 0.3745, 0.5152, 0.7166], ["Si", 0.9141, 0.3997, 0.6498], ["O", 0.6042, 0.5887, 0.4304], ["O", 0.2551, 0.7444, 0.587], ["Si", 0.448, 0.8601, 0.7688], ["O", 0.7372, 0.1053, 0.8039], ["O", 0.7872, 0.916, 0.596], ["O", 0.8508, 0.8256, 0.5218], ["Si", 0.6521, 0.4083, 0.6771], ["Si", 0.6667, 0.7268, 0.7999], ["O", 0.028, 0.2504, 0.8671], ["O", 0.9445, 0.4742, 0.4517], ["O", 0.4129, 0.9444, 0.5093], ["O", 0.7312, 0.5145, 0.9445], ["O", 0.9963, 0.6504, 0.9557], ["O", 0.6908, 0.4196, 0.7233], ["O", 0.9036, 0.9154, 0.97], ["O", 0.646, 0.7523, 0.6253], ["Si", 0.499, 0.5408, 0.8479], ["O", 0.0228, 0.6595, 0.7851], ["Si", 0.833, 0.3166, 0.5461], ["O", 0.9987, 0.011, 0.6769], ["Si", 0.9659, 0.6052, 0.6385], ["O", 0.8859, 0.0441, 0.5399], ["O", 0.786, 0.664, 0.7815], ["O", 0.9483, 0.0444, 0.8929], ["Si", 0.5934, 0.6186, 0.6139], ["Si", 0.2146, 0.7497, 0.6343], ["O", 0.637, 0.2592, 0.4451], ["O", 0.4204, 0.2764, 0.9593], ["O", 0.0997, 0.1503, 0.9746], ["O", 0.7131, 0.8086, 0.8386], ["O", 0.4674, 0.3676, 0.5796], ["Si", 0.3223, 0.3716, 0.566], ["Si", 0.4148, 0.1546, 0.762], ["O", 0.1306, 0.8666, 0.7785], ["Si", 0.107, 0.6921, 0.4767], ["O", 0.3978, 0.7598, 0.7369], ["O", 0.3844, 0.3911, 0.432], ["Si", 0.7755, 0.8203, 0.6328], ["Si", 0.6491, 0.1485, 0.9367], ["O", 0.7543, 0.0403, 0.9355], ["O", 0.9113, 0.9732, 0.4567], ["O", 0.8437, 0.8245, 0.902], ["Si", 0.6365, 0.262, 0.4933], ["O", 0.2162, 0.1854, 0.4582], ["O", 0.8494, 0.2386, 0.748], ["O", 0.104, 0.6525, 0.6379], ["O", 0.8227, 0.3872, 0.8794], ["O", 0.5575, 0.1933, 0.7641], ["Si", 0.1761, 0.2815, 0.643], ["O", 0.3162, 0.0646, 0.9368], ["O", 0.9647, 0.1113, 0.808], ["Si", 0.3516, 0.8184, 0.4931], ["O", 0.5915, 0.4835, 0.8824], ["Si", 0.4003, 0.181, 0.9228], ["Si", 0.7882, 0.3745, 0.757], ["Si", 0.7068, 0.4234, 0.9066], ["Si", 0.1823, 0.2353, 0.5026], ["Si", 0.8736, 0.9539, 0.9217], ["O", 0.7484, 0.793, 0.4521], ["O", 0.7083, 0.3493, 0.798], ["O", 0.9333, 0.4867, 0.6091], ["Si", 0.3377, 0.773, 0.8536], ["O", 0.8874, 0.4763, 0.7632], ["O", 0.529, 0.1077, 0.9132], ["O", 0.9522, 0.4132, 0.9771], ["O", 0.0361, 0.462, 0.9036], ["O", 0.6405, 0.5496, 0.5731], ["O", 0.2021, 0.7975, 0.4916], ["Si", 0.0188, 0.1081, 0.8534], ["O", 0.1605, 0.6303, 0.4341], ["O", 0.6522, 0.9562, 0.5312], ["O", 0.9594, 0.8579, 0.8351], ["O", 0.9863, 0.4566, 0.8256], ["O", 0.0301, 0.3062, 0.6515], ["O", 0.793, 0.8862, 0.676], ["O", 0.4126, 0.0038, 0.7564], ["Si", 0.3818, 0.3709, 0.7001], ["Si", 0.1048, 0.8773, 0.8267], ["Si", 0.5982, 0.4121, 0.5604], ["O", 0.8661, 0.0001, 0.7435], ["O", 0.5778, 0.9961, 0.4551], ["O", 0.6261, 0.5343, 0.6524], ["Si", 0.3514, 0.6509, 0.5663], ["O", 0.4225, 0.4224, 0.831], ["O", 0.8839, 0.4452, 0.528], ["Si", 0.3348, 0.9128, 0.9349], ["O", 0.3928, 0.8351, 0.8136], ["O", 0.0449, 0.0416, 0.599], ["O", 0.8775, 0.6344, 0.8489], ["O", 0.3961, 0.6392, 0.8643], ["O", 0.5732, 0.6165, 0.8144], ["Si", 0.078, 0.7486, 0.7522], ["O", 0.9837, 0.7524, 0.4603], ["O", 0.5904, 0.3928, 0.5118], ["O", 0.2236, 0.3165, 0.5979], ["O", 0.4525, 0.6385, 0.6012], ["O", 0.1784, 0.8906, 0.6435], ["O", 0.3015, 0.2894, 0.526], ["O", 0.6808, 0.2879, 0.9278], ["O", 0.5147, 0.3461, 0.6781], ["O", 0.1939, 0.1352, 0.6513], ["O", 0.1893, 0.775, 0.8495], ["Si", 0.3203, 0.657, 0.7125], ["O", 0.3178, 0.7021, 0.6657], ["Si", 0.8498, 0.777, 0.855], ["O", 0.351, 0.1965, 0.8047], ["Si", 0.8574, 0.113, 0.7746], ["O", 0.3973, 0.709, 0.5229], ["Si", 0.7901, 0.9352, 0.5483], ["O", 0.2947, 0.5161, 0.5574], ["O", 0.9848, 0.8035, 0.7183], ["O", 0.6296, 0.1327, 0.9858], ["O", 0.3513, 0.2478, 0.8829], ["O", 0.2079, 0.8815, 0.9578], ["Si", 0.4163, 0.2759, 0.8399], ["Si", 0.5471, 0.0118, 0.5021], ["O", 0.9435, 0.248, 0.5693], ["Si", 0.0012, 0.1136, 0.5595], ["Si", 0.9097, 0.575, 0.8011], ["Si", 0.0413, 0.5116, 0.9481], ["O", 0.3782, 0.8212, 0.4424], ["O", 0.1348, 0.0137, 0.8464], ["O", 0.7764, 0.3438, 0.6566], ["O", 0.7139, 0.3289, 0.5753], ["Si", 0.6417, 0.2179, 0.8031], ["O", 0.1148, 0.1272, 0.5283], ["O", 0.5933, 0.8265, 0.7719], ["Si", 0.1042, 0.0189, 0.643], ["Si", 0.869, 0.8378, 0.4736], ["O", 0.0857, 0.3467, 0.4987]]}, "definitions": "The barrier for holes is the channel's valence edge less the insulator's, and that for electrons is the insulator's conduction edge less the channel's. By our own rule, the glass's valence edge passes over one filled level for every 20 anions, which in oxides usually puts it 0.2 to 0.7 eV under the highest, and with nitrogen can put it further. Its conduction edge passes over up to as many empty levels that are spread over fewer than ten atoms.", "run_times": ["r²SCAN and HSE06 on the channel's crystal in our DFT code (8 atoms): 15 s on 16 vCPUs (AMD EPYC).", "melt, quench and vibrations of the glass with PET-MAD, 6 runs (117 atoms): 2,438 to 2,602 s each on 4 vCPUs (AMD EPYC).", "r²SCAN relaxation of the glass in our DFT code, 6 runs (117 atoms): 114 to 294 s each on 16 vCPUs (AMD EPYC, Intel Xeon).", "levels of the glass in our DFT code, once with HSE06 and twice with dielectric-dependent PBE0, 6 runs (117 atoms): 205 to 374 s each on 16 vCPUs (AMD EPYC, Intel Xeon).", "melt and quench of the insulator on the channel with PET-MAD, 10 runs (235 atoms): 798 to 3,102 s each on 16 vCPUs (AMD EPYC, Intel Xeon).", "r²SCAN relaxation of the stack in our DFT code, 10 runs (235 atoms): 134 to 556 s each on 16 vCPUs (AMD EPYC, Intel Xeon)."]}